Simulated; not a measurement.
{"formula": "BaTe4O9", "space_group": "C2/c", "property": "point defect", "of": {"defect": "Ba vacancy"}, "method": {"name": "HSE06 supercell at one k-point, with the atoms held where r²SCAN left them after a search in PBEsol, and corrected for its size", "program": "VASP 6.6.1, with our DFT code for the band gap and the permittivities, and pydefect 0.10.1 for the correction"}, "notes": ["Charges from +2 to −2 were calculated, in a supercell of 112 atoms whose images lie 9.1 Å apart. There, at one mean-value k-point, away from Γ, VASP relaxed 48 defect structures with PBEsol, and then, with r²SCAN, the best at each charge that the defect held. A relaxation stops, often at its first step in the second functional, once it is predicted to gain under 4 meV more in the first or 8 meV in the second, and that gain is counted. One that runs out of steps may have up to 50 meV left. The size correction (after Kumagai and Oba) uses a static permittivity of 10 to 32 by axis.", "Only the nearest neighbours are listed, so longer bonds may be left out.", "The remaining notes are on the crystal's structure and ground state.", "The gap in r²SCAN is typically 20 to 30% too narrow, by our tests."], "caution": "Some of these results are doubtful; see the notes after them.", "structure": {"cell": {"a": 19.693, "b": 4.55, "c": 23.294, "beta": 113.13}, "sites": [["Ba", "8f", 0.2089, 0.2174, 0.1596], ["Te", "8f", 0.0398, 0.323, 0.6528], ["Te", "8f", 0.0831, 0.348, 0.5086], ["Te", "8f", 0.1129, 0.1727, 0.2813], ["Te", "8f", 0.197, 0.0159, 0.4498], ["O", "8f", 0.0064, 0.4975, 0.0566], ["O", "8f", 0.0602, 0.2833, 0.1822], ["O", "8f", 0.0906, 0.2145, 0.746], ["O", "8f", 0.1128, 0.2611, 0.4349], ["O", "8f", 0.1261, 0.2633, 0.6412], ["O", "8f", 0.1361, 0.311, 0.0321], ["O", "8f", 0.1672, 0.0651, 0.8607], ["O", "8f", 0.203, 0.2355, 0.2763], ["O", "8f", 0.2383, 0.1782, 0.551]], "relaxed_in": "r²SCAN", "starting_structure": "a measured one from the Crystallography Open Database"}, "values": {"host_band_gap_eV": 4.3, "stable_charges": null, "transition_levels": [{"charges": "+2/0", "above_valence_band_eV": null, "below_conduction_band_eV": null}, {"charges": "0/-2", "above_valence_band_eV": 1.13, "below_conduction_band_eV": 3.17}]}, "ground_state": {"method": "r²SCAN", "program": "our DFT code", "energy_above_hull_meV_per_atom": 0, "magnetic_order": "none"}, "notes_on_the_results": {"notes": ["VASP then ran HSE06 on five of the defect's structures and on the perfect cell, with the atoms held. Those are the states that were stable in r²SCAN or might become so, and the hybrid hasn't tested any other charge. The valence-band top is the perfect cell's highest level, moved by r²SCAN's step from its k-point to the true top, and the gap of 4.3 eV is HSE06's by our DFT code. These values leave out spin–orbit coupling, which narrows the ground state's gap by 0.07 eV.", "The study in r²SCAN has these doubts. At a charge of +2, but for the move of the valence-band top to HSE06's, holes are bound hardly more deeply than in the perfect crystal, if at all, and may lie on the host. So that charge isn't counted. Whether a charge more positive than 0 is stable isn't known, since that turns on an energy that this method can't give. The hybrid ran only on its structures, so a level beside a charge of +2 isn't settled here either.", "As the Fermi level rises through the gap, the defect's charge seems to go from +2 to 0, then −2. (+2/0) isn't settled: at a charge of +1, its electron might trap itself in so polar a crystal, and no distortion that would trap it was calculated. Whatever that state's energy, the charges +2 and 0 cross 0.98 eV above the valence-band top and 3.32 eV below the conduction-band bottom. The charge of 0 may not be stable at all, since the state at a charge of +1 may lie lower. (0/−2) lies 1.13 eV above the valence-band top and 3.17 eV below the conduction-band bottom. It takes more than one electron at once (negative U), and there the charge −1 lies 0.36 eV higher.", "Counting from the valence-band top, the study from r²SCAN's energies, in the same gap, has (+2/0) unsettled at 0.92 eV; (0/−2) at 1.10 eV. Not all of that study's levels are settled.", "At a charge of −2, its 8 nearest O (at first 2.66 to 3.19 Å away) move by up to 0.4 Å outwards. At a charge of 0, one O atom nearby moves 1.3 Å away from the site, and then has 2 Te at 1.96 to 1.98 Å. At a charge of +2, one O atom nearby moves 1.2 Å away from the site, and then has 2 Te at 1.96 Å, while 2 other O atoms move 0.7 to 0.9 Å.", "At a charge of +2 at least one starting structure didn't settle, or rearranged the whole cell, and is left out. At a charge of 0 or above, the vacancy's holes can bond the anions around it in many ways. So further starting structures brought those anions together, or moved one towards the empty site. The most promising new structures, if any, were also relaxed in r²SCAN, and count where it finds them clearly lower. A still lower one isn't ruled out.", "HSE06 often makes so wide a gap too narrow, by a few tenths of an eV or, in the widest, by over 2 eV, so levels may lie further from one edge or both than is given, and one just inside the true gap may be missed."], "on_the_method": {"known_error": "This sort of defect wasn't checked systematically, but donors' levels deeper than 0.1 eV were 0.3 eV from measured ones on average, and anion vacancies' 0.5 eV."}}, "run_times": {"this_property": ["Our DFT code, HSE06 single point with band energies (56 atoms, 12 k-points, bands at 3 k-points): 13 min on 32 vCPUs (AMD EPYC).", "Our DFT code, r²SCAN single point with band energies (56 atoms, 40 k-points, bands at 4 k-points): 27 s on 16 vCPUs (AMD EPYC).", "Our DFT code, r²SCAN DFPT Γ-point phonons, permittivity and Born charges with their ground state (56 atoms, 12 k-points, further k-points of its own for the field's response): 5.2 min on 16 vCPUs (AMD EPYC).", "pydefect, finite-size charge corrections, 48 runs: 2 to 15 s each on 4 vCPUs, summing to 2.5 min.", "Its runs, timed or not, include those on the perfect crystal, and the semilocal search for the defect's structures."]}}